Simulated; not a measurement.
{"property": "binding of a point defect to a dislocation", "host": "Si", "host_structure": "diamond-cubic", "dislocation": "Frank partial of interstitial type", "burgers_vector": "1/3⟨111⟩, 3.14 Å long", "line": "⟨110⟩", "fault_plane": "{111}", "form": "5/7 ring, with every atom fourfold (rings as seen along the line)", "defect": "interstitial O", "series": ["Interstitials at the Frank partial of interstitial type in Si, by defect", "Interstitial O at the dislocations of Si, by dislocation", "Interstitial O at the Frank partial of interstitial type in diamond-cubic elements, by host"], "definition": "The defect's energy in the perfect crystal less that at its best place found at the core, each over the same cell without it, so that a positive value means attraction. The defect is defined by the atoms added and removed, and may take any shape. The main value has the Fermi level at the middle of each method's own gap, and on each side the charge that HSE06 makes stable there, among those found. The cores' own bands keep their filling.", "cell": "A periodic cell of 624 atoms, 15.4 Å long along the line, has two straight dislocations of opposite sign, joined by a ribbon of extrinsic stacking fault. Each lies 19 Å from the nearest other, and the cell was strained to cancel its mean stress, except along the line. One dislocation takes the defect.", "method": "Plane-wave PAW DFT in our DFT code, at 0 K, with no vibrations or spin–orbit coupling. Every run has a cutoff of 330 eV (the middle of its fade, and below the program's default for many elements) and Gaussian smearing of 0.01 eV. r²SCAN relaxed the structures, at its own lattice. The values in HSE06 and a dielectric-dependent r²SCAN hybrid (8.5% exact exchange, which is 1/ε∞ in r²SCAN) are single points on those. Each supercell's energy follows our DFT code's search for lower electronic states, magnetic ones included. The reference is a perfect supercell of 576 atoms with the same length along the line. Forces are under 0.02 eV/Å, at the k-point (¼, ¼, ¼). Charged cells have Kumagai and Oba's correction, with r²SCAN's static permittivity (a mean of 11.7), and the two cells are aligned by the potential at the atoms farthest from the cores. A charge counts only where our own test finds its carriers bound to the defect, and not spread through the cell or along a core. A carrier that only a hybrid's own relaxation would trap is missed.", "search": "At the core the learned potential PET-MAD made 96 relaxations, from unlike hollows and other places and from random leaps. At each charge of the main search another learned potential relaxed 76 starts. In 32 more in all, the interstitial had changed places with a near atom. DFT relaxed 4 structures: the lowest of those. The perfect crystal was searched likewise, with 1 in DFT.", "known_errors": "This kind of calculation missed its small check against measurements. In Si, r²SCAN binds neutral O 44% and neutral B 90% more strongly than measured, and neutral Au 53% more weakly, though measurements average over sites. A weaker check of sites, mostly against images of nitride alloys, passed with 9 of 10: in eight cases in GaN, AlN and diamond (four from one experiment) r²SCAN puts the solute on the observed side of the core, as its size alone would, and in GaN it picks the dislocation that gathers more Al, but not the one that gathers more Mg. Binding energies in other hosts, and the charge levels, are unchecked. In 15 repeats, a cell with 1.8 times the atoms changed r²SCAN's binding by 0.025 eV (3%) on average, and by up to 0.08 eV (20%) for a charged dopant in GaAs. In 5, a longer line changed it by 0.016 eV (1%) on average. In 29 random cases, two searches from different seeds, one twice as wide and neither with exchanges of atoms, gave main values within 0.05 eV in 25. For a vacancy and an interstitial in SiC they differed by 0.6 and 0.7 eV (19 and 66%). In 6 cases the energy at some charge differed by over 0.1 eV, so the other charges and the levels are less sure. On 67 bindings in 14 semiconductors, r²SCAN in VASP differed by 0.024 eV (2%) on average, and at most by 0.18 eV (43%), for Cu in InP. That leaves out five in which VASP ended in another spin state, and those in which it gave no value. In 58 tests of r²SCAN, PBEsol and RPBE on small cells, these settings gave forces within 0.5% of those at 600 eV with the default cores.", "charge": {"at_the_core": 0, "in_the_perfect_crystal": 0}, "binding_energy_eV": {"r²SCAN": 1.39, "HSE06": 1.4, "dielectric-dependent r²SCAN hybrid": 1.42}, "agreement": "All find attraction. They span 0.03 eV, or 2% of their mean size.", "charge_levels": {"about": "Transitions between the charges that count, in eV above the perfect crystal's valence edge, so with no shallow, hydrogen-like ones. HSE06 has only the charges that r²SCAN makes stable in or near its gap, at the core or in the crystal. The core's are given only within the window in which the clean core stays neutral, as judged by the clean array's bands and by opening a bond to trap two carriers.", "r²SCAN": {"crystal's_gap": 0.77, "in_the_perfect_crystal": "none found", "window": [0.16, 0.42], "at_the_core": "none found", "binding_eV_with_the_Fermi_level_at_the_window's_ends": [1.39, 1.39]}, "HSE06": {"crystal's_gap": 1.15, "in_the_perfect_crystal": "none found", "window": [0.19, 0.8], "at_the_core": "none found", "binding_eV_with_the_Fermi_level_at_the_window's_ends": [1.4, 1.4]}}, "by_place": {"about": "r²SCAN's binding at each unlike place that it relaxed, with the charge 0 there and in the perfect crystal.", "columns": ["x from the core's middle (Å)", "y", "the clean site's volume (% over the crystal's)", "nearest atoms", "binding (eV)"], "rows": [[-2.6, 1.1, 3.8, "2 Si at 1.65 Å", 1.39], [-2.4, -0.4, 4.4, "2 Si at 1.63–1.64 Å", 1.06], [-0.1, 0.6, -1.6, "2 Si at 1.65 Å", 0.95], [-1.6, -2.3, 3.5, "2 Si at 1.64 Å", 0.94]]}, "structures_in_r²SCAN": {"about": "Of the main states. Atoms are given in Å from the guest, with z along the line, and at the core y normal to {111}. The crystal's nearest neighbours are 2.36 Å apart. An interstitial's clean site is the six nearest atoms of the clean cell. A Löwdin charge depends on its basis, and suits only a comparison of the two places.", "clean_core": {"period_ang": 3.85, "in_7.70_ang_of_line": {"rings_of_3_4_5_or_7_atoms": {"5": 4, "7": 6}, "atoms_without_their_four_usual_neighbours": {}}, "shortest_and_longest_bonds_ang": {"Si–Si": [2.26, 2.54]}, "least_and_greatest_bond_angle_deg": [86, 133]}, "at_the_core": {"ang_from_the_core's_middle": 2.8, "side": "away from the extra half-plane (stretched)", "clean_site's_Voronoi_volume_percent_over_the_crystal's": 3.8, "electron's_potential_energy_at_the_clean_site_over_the_far_atoms'_eV": -0.23, "nearest_atoms": "2 Si at 1.65 Å", "host_atoms_that_moved_over_0.3_bonds": 0, "Lowdin_charge_e": -0.79, "moment_added_to_the_cell_muB": 0.0, "atoms": ["O 0.00 0.00 0.00", "Si -0.29 1.62 -0.11", "Si -0.37 -1.60 0.23", "Si 0.68 -2.42 -1.68", "Si 2.68 -1.51 -0.73", "Si -1.47 2.15 1.85", "Si 1.84 2.75 -0.29", "Si -1.47 2.15 -2.08", "Si 0.67 -2.40 2.26", "Si -2.67 -2.09 0.07", "Si 3.20 -0.22 1.24", "Si -0.39 -1.28 -3.62", "Si -0.27 1.27 3.73", "Si 3.01 2.09 1.60", "Si 3.21 -0.20 -2.57", "Si -0.27 1.27 -3.94"]}, "in_the_perfect_crystal": {"nearest_atoms": "2 Si at 1.61 Å", "host_atoms_that_moved_over_0.3_bonds": 0, "Lowdin_charge_e": -0.81, "moment_added_to_the_cell_muB": 0.0, "relaxation_volume_from_the_cell's_pressure_ang3": 12.3, "atoms": ["O 0.00 0.00 0.00", "Si 0.61 -0.45 -1.42", "Si -0.90 0.61 1.19", "Si 0.36 -0.28 2.93", "Si 2.75 0.46 -1.22", "Si 0.46 -2.77 -1.21", "Si -0.77 2.93 0.92", "Si -3.03 -0.28 0.92", "Si -0.70 0.47 -3.10", "Si 2.59 0.49 2.74", "Si 3.71 -0.31 0.80", "Si 0.38 -2.63 2.74", "Si 1.51 -3.43 0.80", "Si 1.49 3.60 0.84", "Si 2.61 2.82 -1.10", "Si -2.92 -2.64 0.84", "Si -1.81 -3.43 -1.10", "Si -0.70 2.83 -3.00", "Si -1.83 3.62 -1.07", "Si -2.92 -0.31 -3.00", "Si -4.04 0.49 -1.07"]}}, "run_times": ["r²SCAN relaxation of the host alone in the dipole's cell, with a search for lower electronic states, in our DFT code (624 atoms): 403 s on 32 vCPUs (AMD EPYC).", "a search of a defect's sites and shapes, with the learned potential PET-MAD, 2 runs (576 to 624 atoms): 320 to 332 s each on 16 vCPUs (AMD EPYC, Intel Xeon).", "r²SCAN relaxation of the defect in the dipole's cell, with a search for lower electronic states, in our DFT code, 4 runs (625 atoms): 444 to 626 s each on 32 vCPUs (AMD EPYC).", "relaxations with a learned potential, and not DFT, 8 runs (577 to 625 atoms): 4 to 20 s each on one shared H100.", "HSE06 single point of the defect in the dipole's cell, with a search for lower electronic states, in our DFT code (625 atoms): 56 s on one H200.", "HSE06 single point of the host alone in the dipole's cell, with a search for lower electronic states, in our DFT code (624 atoms): 51 s on one H200.", "r²SCAN relaxation of carriers that the clean core traps, in the dipole's cell, with a search for lower electronic states, in our DFT code, 2 runs (624 atoms): 420 to 443 s each on 32 vCPUs (AMD EPYC).", "dielectric-dependent r²SCAN hybrid single point of the defect in the dipole's cell, with a search for lower electronic states, in our DFT code (625 atoms): 74 s on one H200.", "dielectric-dependent r²SCAN hybrid single point of the host alone in the dipole's cell, with a search for lower electronic states, in our DFT code (624 atoms): 70 s on one H100.", "r²SCAN relaxation of the host alone in the perfect supercell, with a search for lower electronic states, in our DFT code (576 atoms): 321 s on 32 vCPUs (AMD EPYC).", "r²SCAN relaxation of the defect in the perfect supercell, with a search for lower electronic states, in our DFT code (577 atoms): 422 s on 32 vCPUs (AMD EPYC).", "HSE06 single point of the defect in the perfect supercell, with a search for lower electronic states, in our DFT code (577 atoms): 52 s on one H200.", "HSE06 single point of the host alone in the perfect supercell, with a search for lower electronic states, in our DFT code (576 atoms): 47 s on one H100.", "dielectric-dependent r²SCAN hybrid single point of the defect in the perfect supercell, with a search for lower electronic states, in our DFT code (577 atoms): 75 s on one H200.", "dielectric-dependent r²SCAN hybrid single point of the host alone in the perfect supercell, with a search for lower electronic states, in our DFT code (576 atoms): 56 s on one H200."]}